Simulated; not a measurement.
{"formula": "Ce4Sb3", "space_group": "I-43d", "property": "plasma frequency and Fermi velocity", "method": {"name": "r²SCAN+rVV10", "program": "The DFT code and BoltzTraP2 26.3.1", "known_error": "In our tests on 28 metals, its plasma frequencies missed the measured ones by 13% in the median and were mostly too high, most of all in the magnets Fe and FeSn, at 1.7 and 2.6 times the measured."}, "notes": ["BoltzTraP2 interpolated the bands from 328 irreducible k-points. The sums over the Fermi surface are at 300 K, without spin–orbit coupling. The plasma frequency is Drude's, unscreened. All electrons are taken to have one mean free path λ, which isn't calculated. Correlations that make electrons heavier are left out.", "These are the figures of the magnetic order that is given, and can change much with that order.", "Where Ce's 4f states lie at the Fermi level, their correlation can make the real velocity and plasma frequency far lower.", "The remaining notes are on the crystal's structure and ground state.", "r²SCAN leaves the 4f electron of trivalent Ce at the Fermi level, which can make an insulator a metal. A partly filled 4f shell has several states in r²SCAN, and a calculation can end in one that is up to 0.1 eV per atom above the lowest.", "r²SCAN+rVV10 can give a metal moments that are too large, or that the real one lacks, and can choose the wrong order."], "caution": "The crystal's structure or ground state is in some doubt; see the notes after the results.", "values": {"plasma_frequency_eV": 0.79, "rms_fermi_velocity_1e5_m_per_s": 1.42, "resistivity_times_mean_free_path_1e-16_ohm_m2": 127, "spin_polarisation_of_current_percent": 23}, "structure": {"cell": {"a": 9.579}, "sites": [["Ce", "16c", 0.0721, 0.0721, 0.0721], ["Sb", "12a", 0.375, 0, 0.25]], "relaxed_in": "r²SCAN+rVV10", "starting_structure": "a calculated one from the Materials Project"}, "ground_state": {"method": "r²SCAN+rVV10", "program": "dft", "energy_above_hull_meV_per_atom": 0, "magnetic_order": "ferromagnetic", "kind_of_order_is_decided_in_this_method": false}, "notes_on_the_results": {"notes": ["The mean plasma frequency is 0.62 eV for the majority spin and 0.49 eV for the minority spin, which add in squares. In these sums the two spins have 0.31 and 0.06 states per eV and atom, with root-mean-square velocities of 1.21 and 2.26 × 10⁵ m/s. With one relaxation time, the current's spin polarisation is 23%, in favour of the majority spin.", "The remaining notes are on the crystal's structure and ground state.", "The magnetic order is undecided, since the states that were compared may fill their orbitals differently."]}, "run_times": {"this_property": ["r²SCAN+rVV10 single point with band energies, 9 runs (14 atoms, 6×6×6 k-mesh, spin-polarised): from 5.5 min (bands at 16 k-points) to 13 min (bands at 320 k-points) on 16 vCPUs (AMD EPYC), summing to 82 min.", "BoltzTraP2, band interpolation and Boltzmann transport, 5 runs (14 atoms): from 6 s (26 bands, 29 irreducible k-points) to 11 s (26 bands, 328 irreducible k-points) on 4 vCPUs, summing to 37 s.", "Together these used 22 vCPU-hours."]}}